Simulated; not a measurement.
{"formula": "Ta2B", "space_group": "I4/mcm", "property": "pair of antisites", "of": {"defect": "B and Ta on each other's sites", "charge": 0}, "method": {"name": "r²SCAN supercell, relaxed in a fixed cell", "program": "dft", "known_error": "It wasn't checked against measurement; in seven tests a larger cell changed it by up to 0.34 eV, and may change it by more where the two atoms aren't neighbours or leave their sites."}, "notes": ["The values leave out spin–orbit coupling."], "structure": {"cell": {"a": 5.787, "c": 4.865}, "sites": [["Ta", "8h", 0.1667, 0.6667, 0], ["B", "4a", 0, 0, 0.25]], "relaxed_in": "r²SCAN", "starting_structure": "a measured one from the Crystallography Open Database"}, "values": {"energy_to_exchange_two_nearby_atoms_eV": null}, "ground_state": {"method": "r²SCAN", "program": "dft", "energy_above_hull_meV_per_atom": 33, "magnetic_order": "none"}, "notes_on_the_results": {"notes": ["Its energy isn't settled. The crystal itself has a lower form, into which the defect lets it relax. With both atoms back on their own sites, the supercell of 48 atoms relaxes to 9 meV per atom under the crystal, or 0.43 eV in all. There B has moved furthest, by 0.22 Å, and to within 0.1 Å the space group is I4/m. In a metal, so small a gain may come from the sampling of k-points. In a supercell of 48 atoms that repeats every 9.5 Å, the calculation gave 5.21 eV for the exchange of B–Ta (2.48 Å). The swap is set against the supercell relaxed without it, which lies 0.43 eV under the undistorted crystal. A lone swap's energy in this crystal may be very different, so nothing here counts as a value. A learned potential (PET-OMat) finds the crystal itself ready to distort, as DFT does, so DFT started from the undistorted crystal. Other minima weren't looked for, and one may be lower."]}, "run_times": {"this_property": ["The learned potential PET-OMat, relaxations of a supercell with an antisite pair (48 atoms, 1 defect position): 19 s on 16 vCPUs (AMD EPYC).", "r²SCAN relaxation in a fixed cell, 2 runs (48 atoms, 3×3×3 k-mesh): 67 s (5 steps) and 79 s (10 steps) on 16 vCPUs (AMD EPYC).", "r²SCAN single point, 4 runs (48 atoms): from 70 s to 2.6 min (both of those: 3×3×3 k-mesh, spin-polarised) on 16 vCPUs, summing to 8.5 min.", "r²SCAN single point, 2 runs (6 atoms): 6 s (6×6×6 k-mesh) and 10 s (12×12×12 k-mesh) on 4 vCPUs (AMD EPYC).", "Together these used 3.0 vCPU-hours.", "Its runs, timed or not, include those on the perfect crystal."]}}